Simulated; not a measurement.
{"material": "amorphous Ge₂₈Sb₅Se₄₃Te₂₄", "family": "infrared chalcogenide glasses", "design": {"base": "Se", "second": "Te", "second_percent": 24, "third": "Ge", "third_percent": 28, "fourth": "Sb", "fourth_percent": 5}, "nominal_atomic_percent": {"Ge": 28.0, "Sb": 5.0, "Se": 43.0, "Te": 24.0}, "method": "A learned potential (a NEP) cooled 6 melts of about 100 atoms (starting temperature 1200 K) at 0.7 K/ps, under 0.3 GPa, and another, PET-MAD, annealed them. r²SCAN+rVV10 then relaxed each glass's atoms and volume at 0 K. The melts were cooled under a load, which was chosen to bring six trial glasses near their measured densities. So fast a quench leaves more disorder than a real glass has, and the composition may really crystallise or unmix. VASP then calculated the cells in r²SCAN+rVV10 at one k-point, without spin. A learned potential proposes how the ions follow a strain or a field, and directions in which it slides are pinned. That can leave one cell's modulus a fifth too high. The moduli are Voigt's averages, an upper bound. Neighbours are counted within 0.4 Å of the sum of their covalent radii but not across four-membered rings, and their means are over the atoms. The mean bond length averages each kind of bond's median. The formation energy is from the elements' crystals and molecules, with no correction. The electrons' responses are plain r²SCAN's. The spectrum is of independent electrons on a finer mesh, with the empty bands raised by HSE06's shift. Tauc's line is fitted where α is 100,000 to 400,000 per cm. The index is at 1550 nm, from that spectrum alone. The index leaves out the defects' absorption, below the Tauc gap or under 0.25 eV in r²SCAN. A nearly gapless cell's index can be a fifth from the others'.", "check_against_measurements": {"summary": "Against measurements on chalcogenide films and glasses, this method's mean error, and its root-mean-square error in a change, were: density 3% low and 4% (32 cases, and 1 with no value); Young's modulus 14% low and 20% (32 cases); index 7% high and 11% (18 cases); dielectric constant κ 4% high and 24% (8 cases, and 2 with no value); Tauc gap 22% low and 29% (27 cases). Over amorphous materials of all sorts, they were 1% high and 2% for 50 bond lengths, and 1% high and 13% for 53 coordination numbers. Between like materials the Tauc gap did no better than predicting no change. There were too few cases to judge dielectric constant κ. No formation energy or thermal conductivity was compared.", "properties": {"density": {"bar": "met", "least_change_taken_as_resolved": "10%"}, "Young's modulus": {"bar": "missed, with an error in a change of 20%, against a bar of 13% and 44% for predicting no change", "least_change_taken_as_resolved": "22%"}, "refractive index": {"bar": "missed, with an error in a change of 11%, against a bar of 3.5% and 22% for predicting no change", "least_change_taken_as_resolved": "13%"}, "mean bond length": {"bar": "missed, with an error in a change of 2.7% among films, against a bar of 2% and 22% for predicting no change", "least_change_taken_as_resolved": "4%"}, "mean coordination number": {"bar": "missed, with an error in a change of 13% (15% among films), against a bar of 10% and 69% for predicting no change", "least_change_taken_as_resolved": "17%"}}, "failed": {"Tauc gap, between like materials": "an error in a change of 29%, against a bar of 9% and 24% for predicting no change"}}, "remarks": ["Tauc's line is fitted to the cells' mean r²SCAN spectrum of independent electrons, raised by that much, where α is 100,000 to 400,000 cm⁻¹."], "density_g_per_cm3": {"mean": 4.796, "standard_error": 0.026, "cells": 6}, "youngs_modulus_gpa": {"mean": 18.75, "standard_error": 0.647, "cells": 6}, "refractive_index": {"mean": 3.09, "standard_error": 0.015, "cells": 4}, "static_dielectric_constant": {"mean": 14.411, "standard_error": 1.016, "cells": 4}, "tauc_gap_ev": {"mean": 1.047, "standard_error": 0.046, "cells": 4}, "mean_coordination": {"mean": 2.603, "standard_error": 0.01, "cells": 6}, "mean_bond_length_angstrom": {"mean": 2.502, "standard_error": 0.004, "cells": 6}, "formation_energy_ev_per_atom": {"mean": -0.11, "standard_error": 0.002, "cells": 6}, "neighbours": {"Ge": {"Ge": {"number": 0.119, "median_distance_angstrom": 2.534}, "Sb": {"number": 0.024, "median_distance_angstrom": 2.712}, "Se": {"number": 2.726, "median_distance_angstrom": 2.388}, "Te": {"number": 0.94, "median_distance_angstrom": 2.625}}, "Sb": {"Ge": {"number": 0.133, "median_distance_angstrom": 2.712}, "Se": {"number": 1.6, "median_distance_angstrom": 2.624}, "Te": {"number": 1.267, "median_distance_angstrom": 2.853}}, "Se": {"Ge": {"number": 1.775, "median_distance_angstrom": 2.388}, "Sb": {"number": 0.186, "median_distance_angstrom": 2.624}, "Te": {"number": 0.093, "median_distance_angstrom": 2.558}}, "Te": {"Ge": {"number": 1.097, "median_distance_angstrom": 2.625}, "Sb": {"number": 0.264, "median_distance_angstrom": 2.853}, "Se": {"number": 0.167, "median_distance_angstrom": 2.558}, "Te": {"number": 0.569, "median_distance_angstrom": 2.769}}}, "spectrum": {"note": "Near and below the gap it includes the defect states that so fast a quench leaves.", "photon_energy_ev": [0.5, 1.0, 1.5, 2.0, 2.5, 3.0, 3.5, 4.0], "epsilon_2": [0.117, 0.41, 2.42, 4.796, 6.945, 8.308, 8.692, 8.775]}, "notes_on_the_results": {"remarks": ["HSE06's highest filled and lowest empty levels at Γ, which may be a defect's, lie 1.13, 0.59, 1.25, 1.17 eV apart in the cells. It puts the six levels on each side of the gap 0.43 eV further apart, on average, than r²SCAN does.", "The cells' own indices are 3.048, 3.119, 3.086, 3.108, and those cells' mean density is 4.767 g/cm³."]}, "run_times": ["melt and quench on a learned NEP in LAMMPS, and an anneal on PET-MAD-S 1.6, 6 runs (99 to 101 atoms): 776 to 951 s each on 4 vCPUs (AMD EPYC).", "r²SCAN+rVV10 relaxation in VASP, 6 runs (99 to 101 atoms): 464 to 2,030 s each on 16 vCPUs (AMD EPYC, Intel Xeon).", "r²SCAN response to a field in VASP, 4 runs (99 to 101 atoms): 1,274 to 2,833 s each on 16 vCPUs (AMD EPYC, Intel Xeon).", "r²SCAN+rVV10 force constants in VASP, 4 runs (99 to 101 atoms): 488 to 837 s each on 16 vCPUs (AMD EPYC).", "r²SCAN+rVV10 elastic constants in VASP, 6 runs (99 to 101 atoms): 639 to 1,418 s each on 16 vCPUs (AMD EPYC, Intel Xeon).", "HSE06 levels in VASP, 4 runs (99 to 101 atoms): 141 to 250 s each on 16 vCPUs (AMD EPYC, Intel Xeon).", "r²SCAN optical spectrum in VASP, 4 runs (99 to 101 atoms): 428 to 678 s each on 16 vCPUs (AMD EPYC, Intel Xeon)."]}